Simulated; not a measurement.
{"property": "core-level binding energies and their shifts (XPS)", "surface": "amorphous HfO₂ with 6.7 OH per nm²", "species": "N2H4 (hydrazine), adsorbed whole. 1 of its N is bonded to 1 Hf of the surface. It donates 1 hydrogen bond and accepts 1 hydrogen bond.", "structure_from": "r²SCAN+rVV10 in our DFT code relaxed it, after a search with a learned potential. It's the lowest structure found in which the adsorbate stays whole, and its reactions, which may lead lower, weren't searched for. In that functional it lies at -1.44 eV from the clean slab and the free adsorbate.", "series": ["Core levels after adsorption of N2H4 on hydroxylated amorphous oxides, changing the oxide", "Core levels after adsorption of N2H4 on hydroxylated HfO₂, changing its form and face"], "slab": "The slab was cut from a glass that the learned potential PET-MAD-S 1.6 quenched from the melt, and that r²SCAN+rVV10 relaxed to zero stress. Its lower part is held, and carries three split water molecules. That potential placed the water, and annealed the slab, and r²SCAN+rVV10 then chose among several forms. Here its cell has 63 O, 28 Hf, 18 H and 2 N in all, on 1.19 nm², which makes 0.84 of the added species per nm². This is one patch of 1.2 nm² of one glass, whose sites differ from each other and from other patches'.", "definition": "A binding energy is the energy that takes one electron out of that atom's core shell, with the other electrons relaxed and the nuclei held, as in the main line of an X-ray photoelectron spectrum (XPS). It counts from the clean face's vacuum level, with the substrate's own lines held where they are on the clean face, as spectra are aligned in practice. A measured spectrum counts from the sample's Fermi level, and so lies several eV lower, so it's the distances between the lines here, the substrate's included, that compare with one. A shift is this line less the other, so that a positive one is a higher binding energy. Its initial-state part is the change in the depth of the shell's Kohn–Sham level without a hole, and its final-state part is the rest, which is negative where the hole is better screened. Satellites, multiplets and vibrations are left out.", "method": "Plane-wave PAW DFT in VASP 6.6.1, in r²SCAN, HSE06 and PBEsol, all on that one structure, with a cutoff of 450 eV, real-space projectors, Gaussian smearing of 0.05 eV, the Γ point, and the Coulomb kernel cut off across the vacuum. The PAW files are O, Hf_sv_GW, H and N_GW. Each energy is the difference of two self-consistent total energies, with and without the hole (ΔSCF). The hole is spherical and has no spin, and the rest of the core is frozen. The runs have no spin. The electron leaves the slab. Our own classical correction turns the thin slab, with a hole in every cell, into a thick solid with one hole. It treats the hole as a charge in a layered dielectric (after Komsa and Pasquarello, Phys. Rev. Lett. 110, 095505, 2013), whose permittivity is the slab's own answer to a field in r²SCAN. With a hole the bands' fillings are held, with few or no empty bands, so VASP's warnings of too few bands and of their order are expected. The energy is minimised until a step gains under 3 meV, or for at most 16 steps (twice, if those still gain over 30), in PBEsol from the ground state's orbitals, and then in each other functional from the last one's. That aims at the state which grows out of the ground state, though where the hole pulls an empty level down, electrons can drift into it. Charges are Bader's, from critic2, and count the hole's own. They're only a rough guide to a shift, since a hole makes its atom's basin swell, and the border between two atoms of one element moves easily. So a species' gain of Bader electrons overstates what the hole draws from the slab, most of all where its atom is bonded to the surface. A bond here is a distance within about 0.4 Å of the sum of two covalent radii.", "scale": "The calculation gives only differences, so each functional is made to match one measured line of each element, which no shift depends on: N 1s at 405.52 eV in NH3 gas (as given by Jana and Herbert, 2023); Hf 4f7/2 at 14.2 eV from the Fermi level in hafnium (as given by the X-Ray Data Booklet), with HSE06 made to match r²SCAN on HfCl4 gas instead; O 1s at 539.9 eV in H2O gas (as given by Ozaki et al., 2016). ", "known_errors": "Our lab check was on OH, water and small molecules on oxides, half of them on TiO₂. r²SCAN missed 14 measured shifts between two lines of one element in one sample by 0.30 eV on average, or 11% of their mean size (HSE06 by 0.31 eV and PBEsol by 0.29 eV), and by 1.1 at most, and had the right sign in 14 of the 14 of 0.2 eV or more. It missed 4 distances between lines of unlike elements by 0.34 eV on average, or 0.16% (HSE06 by 0.26 eV and PBEsol by 0.53 eV), and by 0.5 at most. That met our own marks. It had no case like this one, with such a species on this sort of substrate, so these values' errors may be larger. A transition metal's own line in a compound is less sure: r²SCAN missed 6 measured shifts of Ti, Cr, Fe and Co between gases by 0.45 eV on average, or 18% (HSE06 by 0.30 eV). The scale of Hf is set in a metallic crystal, and carries over to other materials less well. On such scales r²SCAN's binding energies of gases were off from measurements by -0.1 to +0.1 eV for Sn, -1.2 to -0.3 eV for Ti, -1.1 to -0.3 eV for Cr, +0.3 to +0.4 eV for Fe and +0.2 to +0.9 eV for Co (at most 0.3%), and no other element was tested. A distance between such a line and another element's has that error too, and shifts between like compounds should be surer. On the molecules by which we chose the PAW files, r²SCAN's shifts differed on average from those of all-electron PySCF, whose whole core relaxes, by 0.04 eV for N (1%; 8 molecules; 0.02 eV in the final-state part alone), 0.04 eV for Hf (2%; 3 molecules; 0.25 eV in the final-state part alone) and 0.03 eV for O (2%; 8 molecules; 0.05 eV in the final-state part alone). In tests on a few insulators and semiconductors, a line moved by 0.03 eV on average and 0.16 at most with the holes twice as far apart, at the same coverage (21 holes, in PBEsol); by 0.03 eV on average and 0.10 at most with a thicker slab (9 holes, in PBEsol); by 0.01 eV on average and 0.08 at most with a finer k-mesh (15 holes, in PBEsol); by 0.03 eV on average and 0.13 at most with a cutoff of 600 eV and exact projectors (9 holes, in r²SCAN). Between our thin slabs of one compound, the distance of the substrate's own lines from each other varies by up to about 0.4 eV (0.7 in SrTiO₃). No shift of a surface species from a free molecule was checked against measurements, and such a one also has the error of the face's vacuum level. The lines are for this coverage, and include the field of the species in the other cells. In three PBEsol tests outside metals, a quarter of the coverage moved a line by 0.14 to 0.37 eV, or 14 to 27% of the species' change to the vacuum level. A line also depends on its structure: bonds 0.02 Å shorter moved one molecule's Hf 4f by 0.22 eV.", "substrate": {"about": "Its own lines are of a hole on one atom near the clean slab's middle, which is only 6 Å under its outermost atoms, moved by their initial-state shifts to the mean of that element's atoms there.", "binding_energy_eV": {"Hf 4f7/2": {"r²SCAN": 20.53, "HSE06": 20.5, "PBEsol": 20.19}, "O 1s": {"r²SCAN": 534.35, "HSE06": 534.35, "PBEsol": 534.51}}, "standard_deviation_of_those_atoms'_levels_in_r²SCAN_eV": {"Hf": 0.2, "O": 0.3}, "electronic_permittivity_in_the_slab's_middle_in_r²SCAN": 4.4, "change_of_the_vacuum_level_from_the_clean_face's_in_r²SCAN_eV": -0.28}, "lines": [{"line": "N 1s", "atom": "N1", "which_is": "N in N2H4, bonded to 2 H and N, and to Hf of the surface", "atoms_like_it_with_itself": 1, "bond_lengths_ang": {"H": [1.02, 1.02], "N": [1.44], "surface Hf": [2.48]}, "height_over_the_clean_face's_outermost_heavy_atom_ang": -1.3, "binding_energy_eV": {"r²SCAN": 405.92, "HSE06": 406.01, "PBEsol": 405.87}, "shifts": [{"from": "free N2H4's N bonded to 2 H and N", "eV": {"r²SCAN": -0.03, "HSE06": 0.02, "PBEsol": -0.14}, "initial-state_part_in_r²SCAN_eV": 1.73, "final-state_part_in_r²SCAN_eV": -1.76}], "in_r²SCAN": {"bader_charge_without_and_with_the_hole_e": [-0.84, -0.98], "species'_gain_of_bader_electrons_with_the_hole": 0.17, "correction_for_the_hole's_images_already_included_eV": 2.62}}, {"line": "N 1s", "atom": "N2", "which_is": "N in N2H4, bonded to 2 H and N", "atoms_like_it_with_itself": 1, "bond_lengths_ang": {"H": [1.02, 1.02], "N": [1.44]}, "hydrogen_bonds": ["accepted from O, 1.96 Å from the H", "donated to O, 2.15 Å from the H"], "height_over_the_clean_face's_outermost_heavy_atom_ang": -1.1, "binding_energy_eV": {"r²SCAN": 405.43, "HSE06": 405.52, "PBEsol": 405.37}, "shifts": [{"from": "free N2H4's N bonded to 2 H and N", "eV": {"r²SCAN": -0.53, "HSE06": -0.47, "PBEsol": -0.63}, "initial-state_part_in_r²SCAN_eV": 1.22, "final-state_part_in_r²SCAN_eV": -1.75}], "in_r²SCAN": {"bader_charge_without_and_with_the_hole_e": [-0.82, -0.91], "species'_gain_of_bader_electrons_with_the_hole": 0.18, "correction_for_the_hole's_images_already_included_eV": 2.63}}, {"line": "Hf 4f7/2", "atom": "Hf3", "which_is": "surface Hf bonded to 6 O, and to N of the species", "atoms_like_it_with_itself": 1, "bond_lengths_ang": {"O": [2.0, 2.06, 2.09, 2.11, 2.21, 2.27], "species N": [2.48]}, "height_over_the_clean_face's_outermost_heavy_atom_ang": -3.3, "binding_energy_eV": {"r²SCAN": 20.8, "HSE06": 20.79, "PBEsol": 20.44}, "shifts": [{"from": "the substrate's own line", "eV": {"r²SCAN": 0.27, "HSE06": 0.29, "PBEsol": 0.25}, "initial-state_part_in_r²SCAN_eV": 0.18, "final-state_part_in_r²SCAN_eV": 0.09}], "in_r²SCAN": {"bader_charge_without_and_with_the_hole_e": [2.62, 2.76], "correction_for_the_hole's_images_already_included_eV": 2.35}}], "agreement_of_the_functionals": {"shifts_whose_sign_they_agree_on": 2, "shifts_whose_sign_they_disagree_on": 0, "other_shifts_within_0.1_eV_of_zero_in_one_or_more": 1, "their_mean_span": "0.12 eV, or 43% of the shifts' mean size"}, "clean_face's_top_atoms'_binding_energies_in_r²SCAN_eV": ["Hf bonded to 6 O, 3.3 Å deep: 20.79", "Hf bonded to 7 O, 3.3 Å deep: 20.74"], "structure": {"about": "In Å, with z along the outward normal. The atoms with lines are numbered, and the rest of the species and the slab's nearest atoms follow.", "cell_ang": [[11.045, 0.0, 0.0], [-0.301, 10.819, 0.0], [0.0, 0.0, 24.0]], "atoms": ["N1 0.00 0.00 0.00", "N2 -0.56 1.31 0.21", "Hf3 -0.71 -1.32 -1.97", "H 0.04 1.84 0.84", "H -0.55 1.80 -0.68", "H -0.25 -0.57 0.81", "H 1.02 0.03 -0.06", "H -2.51 1.46 0.45", "O -1.64 -1.85 -3.66", "O 0.23 0.23 -2.95", "O 1.31 -1.79 -1.79", "O -2.25 -1.64 -0.54", "O -0.33 3.16 -2.33", "O -2.09 0.40 -2.13", "O -0.38 -3.55 -2.33", "H -2.41 -2.57 -0.32", "O -3.47 1.41 0.28", "Hf -1.14 1.63 -3.61", "O -2.72 3.81 -1.35", "H -2.80 3.37 -2.28", "Hf 2.15 -0.44 -3.21", "Hf -0.95 -3.60 -4.43", "Hf -3.76 -0.12 -1.18", "Hf 1.61 3.65 -2.61", "Hf 1.82 -3.72 -2.44", "O -4.22 -1.38 -2.68", "O 3.95 -0.27 -2.10"]}, "run_times": ["the ground state of a slab in VASP, in PBEsol and then r²SCAN and then HSE06, with its answer to a field (111 atoms): 2,443 s on 16 vCPUs (AMD EPYC).", "a core hole of a slab in VASP, in PBEsol and then r²SCAN and then HSE06, 3 runs (111 atoms): 1,087 to 1,939 s each on 16 vCPUs (AMD EPYC)."]}